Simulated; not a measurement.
{"formula": "Sr2N2S", "space_group": "C2/c", "property": "orbital make-up of the electronic states", "method": {"name": "r²SCAN, with Löwdin's projections of the states", "program": "our DFT code", "known_error": "In our tests on 61 crystals, our DFT code and VASP agreed within 0.05 eV on a centre and 1 point on a share nine times in ten, but another choice of orbitals often changes a share by 10 to 60% of itself, and typically moves a centre by 0.1 eV, or by 0.3 for an early metal's d and 0.7 for a metal's p."}, "notes": ["Our DFT code projects the states on free atoms' orbitals, made orthogonal by Löwdin's method, and our own script averages over energy, so counts and shares are approximate.", "A shell's centre is the mean energy of the middle 80% of its filled states, over all its element's atoms, and its marks are the means around their 10% and 90% points. Its count includes its share of the bonds, so a formally empty shell has one too.", "What a shell has below the lowest energy that is counted, as in the 2s bands of N, O and F, is left out, so its count can be short.", "Energies are from the valence-band top, and states are counted down to −12 eV. A shell may have gaps between its marks, so its centre is a mean and needn't be a level. Weight in a distant band can pull a mark far out, and the centre too.", "The shares of the highest filled and the lowest empty state are means over any states that are degenerate with them. Those within 0.3 eV can differ, since a flatter band nearby can outweigh that state.", "The rest of the states lies in shells that aren't named, such as most elements' outer s, or in no orbital, as between the atoms. Most metals' empty p shells aren't projected on, so their neighbours' counts and shares take in part of that weight.", "The empty d shell of Sr is projected on for the shares, and not for the counts.", "The d shell of Sr is wide enough to take in part of the neighbours' states, so its weight in the filled states can be too high.", "The remaining notes are on the crystal's structure and ground state.", "r²SCAN can choose the wrong magnetic order, or give one to a crystal that really has none."], "caution": "The crystal's structure or ground state is in some doubt; see the notes after the results.", "values": {"filled_shells": {"N 2p": {"electrons_per_atom": 3.8, "centre_eV": -5.31, "lower_mark_eV": -8.1, "upper_mark_eV": -0.4}, "S 3p": {"electrons_per_atom": 5.4, "centre_eV": -2.75, "lower_mark_eV": -3.3, "upper_mark_eV": -2.2}}, "shares_within_0.3_eV_of_the_valence_band_top_percent": {"N 2p": 78, "Sr 4d": 16, "S 3p": 3, "the rest": 3}, "shares_within_0.3_eV_of_the_conduction_band_bottom_percent": {"N 2p": 56, "Sr 4d": 39, "S 3p": 2, "the rest": 3}, "shares_of_the_highest_filled_state_percent": {"N 2p": 82, "Sr 4d": 13, "S 3p": 2, "the rest": 3}, "shares_of_the_lowest_empty_state_percent": {"Sr 4d": 49, "N 2p": 47, "S 3p": 2, "the rest": 3}}, "structure": {"cell": {"a": 14.06, "b": 4.204, "c": 7.16, "beta": 103.03}, "sites": [["Sr", "8f", 0.1293, 0.2182, 0.1393], ["N", "8f", 0.2268, 0.3558, 0.5317], ["S", "4e", 0, 0.7298, 0.25]], "relaxed_in": "r²SCAN", "starting_structure": "a calculated one from the Alexandria database"}, "ground_state": {"method": "r²SCAN", "program": "our DFT code", "energy_above_hull_meV_per_atom": 40, "magnetic_order": "antiferromagnetic"}, "notes_on_the_results": {"notes": ["The remaining notes are on the crystal's structure and ground state.", "In its magnetic order, a distortion shifts atoms by up to 0.02 Å, which is averaged out in the structure that is given.", "Where a spin is spread over several atoms, as here, the gap in r²SCAN was typically about half of HSE06's in our tests."]}, "run_times": {"this_property": ["Our DFT code, r²SCAN single point with density of states, 2 runs (20 atoms, 100 k-points, 448-point k-mesh for the density of states, spin-polarised): 2.7 to 2.8 min each on 16 vCPUs (AMD EPYC).", "Of these, the runs added for the analysis of the shells (methods run: r²SCAN) used 44 vCPU-minutes.", "Of these, the runs added for the analysis of the band edges (methods run: r²SCAN) used 44 vCPU-minutes.", "A calculation may also rest on runs that weren't added for it."]}}